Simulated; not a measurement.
{"formula": "Nb6WMo5", "space_group": "Immm", "property": "electric field gradients and quadrupole couplings", "method": {"name": "r²SCAN", "program": "dft", "known_error": "In our tests on 74 crystals, 83 quadrupole couplings of various elements lay typically 10% from the measured ones, and within 25% four times in five, though small ones can be far off."}, "notes": ["Spin–orbit coupling is left out, which can move the gradients at and beside W. In our tests it moved some heavy elements' by next to nothing, and Bi's in Bi₂Se₃ by over half."], "caution": "Some of these results are doubtful; see the notes after them.", "values": {"sites": null}, "structure": {"cell": {"a": 4.555, "b": 6.439, "c": 13.663}, "sites": [["Nb", "4g", 0, 0.2508, 0], ["Nb", "8l", 0, 0.2496, 0.333], ["W", "2b", 0, 0.5, 0.5], ["Mo", "2c", 0.5, 0.5, 0], ["Mo", "4i", 0, 0, 0.166], ["Mo", "4j", 0.5, 0, 0.3331]], "relaxed_in": "r²SCAN", "starting_structure": "a calculated one from the Alexandria database"}, "ground_state": {"method": "r²SCAN", "program": "dft", "energy_above_hull_meV_per_atom": 7, "magnetic_order": "none"}, "notes_on_the_results": {"notes": ["The gradients are for atoms at rest. Vzz is the tensor's principal value of largest size, in 10²¹ V/m², and η its asymmetry. C_Q is the size of eQVzz/h, for ⁹³Nb, which has spin 9/2 and Q = −320 mb (Stone, IAEA, INDC(NDS)-0833, 2021). A site's number counts its element's sites in the structure's order. None is given as a value, since a gradient at Nb didn't settle.", "The gradient at Nb1 didn't settle, since its Vzz of about +0.80 changes by 0.30 on a coarser mesh of k-points.", "The gradient at Nb2 didn't settle, since its Vzz of about −0.83 changes by 0.31 on a coarser mesh of k-points.", "Vzz at other sites: W −0.64, Mo1 −0.41, Mo2 +0.28, Mo3 +0.19. Vzz at W and Mo is unsure, since it changes much with the k-points.", "At another element's site that isn't called unsure, a coarser mesh of k-points may change the gradient by up to a quarter, or by 0.04 × 10²¹ V/m² where it is small."]}, "run_times": {"this_property": ["r²SCAN single point with electric field gradients, 2 runs (12 atoms): 10 s (480 k-points) and 17 s (960 k-points) on 16 vCPUs (AMD EPYC)."]}}